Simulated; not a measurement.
{"step": "Rh(acac)3* → Rh(acac)2* + acac*", "abbreviations": {"acac": "acetylacetonate, C5H7O2"}, "face": "Rh(211)", "about": "Part of a network of reactions for the thermal atomic layer deposition of Rh on itself. The slab was cut from the crystal at rev-vdW-DF2's lattice (a = 3.811 Å), and is 8.4 Å thick, with its lowest 50% of atoms held. It has (111) terraces three atoms wide, between (100) steps. In rev-vdW-DF2's tests of this slab with Cl, CO and an adatom, a finer k-mesh than the energies' moved an energy of adsorption by up to 0.02 eV (1.3%), a wider cell (where the site was the same) by 0.006 eV (0.4%), and more held layers by 0.03 eV (1.7%), where the percentages are of those energies' mean size. The clean slab has no moment in rev-vdW-DF2, but r²SCAN+rVV10 has a magnetic state that is 2 meV an atom lower, which isn't used.", "method": "Plane-wave PAW DFT in our DFT code. rev-vdW-DF2 made the structures and vibrations, from starts that learned potentials proposed, and r²SCAN+rVV10, optB88-vdW and RPBE are single points on those structures. optB88-vdW is close kin to rev-vdW-DF2, so their agreement shows little, and RPBE has no dispersion, so it binds large fragments too weakly. A star marks what is adsorbed. Each fragment is alone in its cell on a clean face, where a film that grows is crowded and rough. Energies are electronic, with no zero-point energy unless they say so. The slab is Rh120, with its lowest 60 atoms held, in a cell of 1.78 nm² by 30 Å, with a dipole correction. Its k-mesh is 2×2 shifted for structures and 2×2 shifted for energies, which are extrapolated from a Gaussian smearing of 0.2 eV. Each energy had a search for lower electronic states. rev-vdW-DF2's also tested for a magnet, and the other methods have spin only where it found one. Wavenumbers are with the slab held still, so by the reduced mass the stretch of a bond to one of its atoms is too low, by up to about half where that atom is much the lighter. Reactants and products are each at their lowest found, and apart, from runs that aren't among those timed here. For a metal complex that any cycle doses, a whole silane, H2, O2, O3 and N2O, that is only among the forms in which it lands from the gas. Free molecules and solids were relaxed in rev-vdW-DF2 too, in cells and meshes of their own, and each method has one cutoff for them and the slab. Atoms count as bonded within 1.22 times the sum of their covalent radii plus 0.1 Å, and hollows of different stacking aren't told apart.", "search": "The learned potential PET-MAD began 32 scans, and refined the lowest, which it also tried at 24 other places. Another learned potential climbed from 32 copies of the lowest tops. DFT tried 2 of the lowest paths, and a lower one may exist. Moves between sites and conformers are taken to be faster than the step. One calculator jumped between all these structures, which is the likely cause of any warning on its trajectory's energy.", "known_errors": ["Against 15 barriers of small molecules on Ru, Rh, Ir and NiAl, derived from measurements (three are those of functionals that match molecular beams, one of them RPBE), the mean absolute error was 0.41 eV (46% of the mean size) in rev-vdW-DF2, 0.50 (55%) in r²SCAN+rVV10, 0.35 (39%) in optB88-vdW and 0.16 (18%) in RPBE. On average rev-vdW-DF2 put the 7 from the gas 0.56 eV (77%) too low, the 5 splittings on the surface 0.29 eV (31%) too low and the 3 recombinations 0.28 eV (22%) too high. In rev-vdW-DF2, 29 differences between them of over 0.2 eV (0.87 on average) were 58% off, and 86% had the right sign. So rev-vdW-DF2 missed our pass mark (0.2 eV and 25%, with differences under 50% off and 85% right in sign). RPBE met it. Trends between faces are barely tested. No measured case had a halogen, a precursor or a large ligand, or was on Mo or a silicide.", "In all 26 whole reactions that were checked against tabulated enthalpies (of metal halides, carbonyls and RuO₄), all four methods put the way from the gaseous precursor to the film too far uphill, by a mean 1.6 to 1.9 eV a molecule (47% to 57% of the mean size). Their spread doesn't show this error, and how it's shared among the steps is unknown.", "A random 162 steps were searched again on PET-MAD alone, about three times as hard and from another seed. In rev-vdW-DF2 its top was over 0.1 eV lower (about 14% of a typical barrier) in 24, and that much higher in 11. Only 10 of the lower ones were converged saddles that lead to the products, and those were at most 0.5 eV lower.", "As a test of the program alone, VASP made r²SCAN+rVV10 single points on the same structures for 1099 steps of smaller fragments without spin. Its barriers differed from our DFT code's by a mean 0.004 eV (0.6% of their mean size), and by at most 0.03."], "outcome": "The top is a saddle that was converged on DFT's forces, with a negative curvature along its mode. DFT relaxations from its two sides gave the structures before and after it. Those could stop at 0.05 eV/Å, so either may be a shelf and no true minimum. It's the highest point of a path of several stages, not all of which DFT followed. The reactants are still whole on both sides of this saddle, so it only changes how they're bound. A further search went on from there towards the products, and its top lies 1.16 eV lower in rev-vdW-DF2.", "top_above_the_reactants_eV": {"rev-vdW-DF2": 1.03, "r²SCAN+rVV10": 0.88, "optB88-vdW": 1.08, "RPBE": 2.02, "range": "1.14 eV, 91% of their mean size (0.20 eV without RPBE)"}, "top_above_the_free_molecule_eV": {"rev-vdW-DF2": -1.8, "r²SCAN+rVV10": -2.61, "optB88-vdW": -1.9, "RPBE": 2.05, "range": "4.66 eV, 223% of their mean size (0.81 eV without RPBE)", "signs": "differ, but only by RPBE's"}, "reaction_energy_eV": {"rev-vdW-DF2": -2.4, "r²SCAN+rVV10": -2.65, "optB88-vdW": -2.17, "RPBE": -1.37, "range": "1.28 eV, 60% of their mean size (0.48 eV without RPBE)", "signs": "agree"}, "rates": {"about": "By transition-state theory, at kT/h over the highest in free energy of the top and the two sides, with no tunnelling, diffusion or count of equivalent paths. Where two fragments meet, a constant is per site, and is to be multiplied by both coverages. The adsorbate's atoms vibrate harmonically on a rigid slab, with imaginary modes and those under 50 cm⁻¹ raised to that, which understates the entropy of what is loosely bound.", "°C": [200, 300, 400], "forward": {"rev-vdW-DF2_zero_point_change_to_the_top_eV": -0.12, "rev-vdW-DF2_prefactor_over_the_top_at_300_°C_per_s": "5.7e+11", "log10_rate_constant_per_s": {"rev-vdW-DF2": [2.1, 3.8, 5.0], "r²SCAN+rVV10": [3.7, 5.1, 6.2], "optB88-vdW": [1.5, 3.3, 4.7], "RPBE": [-8.5, -5.0, -2.4], "range": [12.2, 10.1, 8.6], "range_without_RPBE": [2.2, 1.8, 1.5]}}, "backward": {"rev-vdW-DF2_zero_point_change_to_the_top_eV": 0.03, "rev-vdW-DF2_prefactor_over_the_top_at_300_°C_per_s": "1.8e+11", "log10_rate_constant_per_s": {"rev-vdW-DF2": [-25.5, -19.1, -14.7], "r²SCAN+rVV10": [-26.6, -20.0, -15.4], "optB88-vdW": [-23.7, -17.6, -13.4], "RPBE": [-25.2, -18.9, -14.5], "range": [2.9, 2.4, 2.0], "range_without_RPBE": [2.9, 2.4, 2.0]}}, "from_the_gas": {"about": "Of an ideal gas that is trapped at every collision, and then either leaves or takes this step, on 15 sites a nm².", "collisions_per_site_and_s_at_10_Pa": [4000.0, 3700.0, 3400.0], "log10_chance_per_collision": {"rev-vdW-DF2": [0.0, 0.0, 0.0], "r²SCAN+rVV10": [0.0, 0.0, 0.0], "optB88-vdW": [0.0, 0.0, 0.0], "RPBE": [-29.8, -26.2, -23.5], "range": [29.8, 26.2, 23.5], "range_without_RPBE": [0.0, 0.0, 0.0]}}}, "in_rev-vdW-DF2": {"apart": {"Rh(acac)3*": "C to 1 Rh (×3); O to 1 Rh", "Rh(acac)2*": "Rh to 5 Rh; C to 1 Rh (×4); O to 1 Rh (×2)", "acac*": "O to 1 Rh (×2); C to 1 Rh (×2)"}, "along_the_path": {"before": {"eV_against_the_top_on_the_structures_mesh": -0.72, "parting_Rh1–O35_Å": 2.09, "bonded": "O to 1 Rh (×3); C to 1 Rh (×5)"}, "top": {"eV_against_the_top_on_the_structures_mesh": 0.0, "parting_Rh1–O35_Å": 2.1, "bonded": "Rh to 1 Rh; O to 1 Rh (×3); C to 1 Rh (×5)"}, "after": {"eV_against_the_top_on_the_structures_mesh": -1.75, "parting_Rh1–O35_Å": 2.08, "bonded": "Rh to 2 Rh; O to 1 Rh (×4); C to 1 Rh (×5)"}}, "at_the_top": {"bonds_to_the_slab_Å": {"Rh1–Rh(s)": [3.1], "O21–Rh(s)": [2.16], "C22–Rh(s)": [2.25], "C24–Rh(s)": [2.16], "C34–Rh(s)": [2.18], "O35–Rh(s)": [2.2], "C36–Rh(s)": [2.17], "C38–Rh(s)": [2.18], "O43–Rh(s)": [2.16]}, "own_bonds_Å": {"C2–C6": 1.51, "Rh1–O7": 2.03, "C6–O7": 1.28, "C6–C8": 1.41, "C8–C10": 1.4, "C10–C11": 1.51, "Rh1–O15": 2.02, "C10–O15": 1.28, "C16–C20": 1.5, "Rh1–O21": 2.04, "C20–O21": 1.32, "C20–C22": 1.43, "C22–C24": 1.48, "C24–C25": 1.52, "Rh1–O29": 2.0, "C24–O29": 1.33, "C30–C34": 1.51, "Rh1–O35": 2.1, "C34–O35": 1.34, "C34–C36": 1.45, "C36–C38": 1.44, "C38–C39": 1.51, "C38–O43": 1.35}, "bader_charge_e": -0.7, "bader_charges_e": {"Rh1": 1.26, "C2": 0.02, "C6": 0.77, "O7": -1.04, "C8": -0.05, "C10": 0.72, "C11": 0.02, "O15": -1.02, "C16": 0.02, "C20": 0.64, "O21": -1.05, "C22": -0.11, "C24": 0.57, "C25": 0.01, "O29": -0.99, "C30": 0.03, "C34": 0.55, "O35": -1.0, "C36": -0.1, "C38": 0.55, "C39": 0.01, "O43": -0.99}, "work_function_eV": {"clean": 5.14, "with_it": 3.72}, "d_band_centre_of_the_bonded_atoms_when_clean_eV": -1.69, "largest_move_of_a_slab_atom_Å": 0.17, "wavenumbers_cm-1": "101i 47 51 62 65 76 82 94 97 105 117 130 136 150 154 164 168 174 183 188 193 197 202 213 223 228 239 245 259 266 278 291 295 315 339 356 372 391 397 426 435 435 465 498 511 526 538 550 597 606 627 646 652 671 729 764 783 816 849 853 871 931 935 940 948 967 973 985 986 996 1002 1003 1009 1015 1017 1086 1105 1170 1178 1184 1249 1255 1261 1273 1287 1323 1328 1334 1344 1345 1347 1356 1371 1391 1397 1403 1409 1410 1417 1419 1420 1422 1422 1429 1432 1450 1506 1539 2760 2871 2895 2909 2933 2950 2953 2954 2957 2987 2992 2995 3009 3009 3012 3026 3027 3031 3050 3052 3116", "structure_Å": "Rh1 0.00 0.00 2.25; C2 0.17 -2.85 5.45; H3 -0.17 -3.66 4.79; H4 -0.38 -2.89 6.40; H5 1.24 -3.02 5.65; C6 -0.02 -1.53 4.75; O7 0.44 -1.50 3.55; C8 -0.63 -0.47 5.44; H9 -0.95 -0.66 6.46; C10 -0.78 0.83 4.95; C11 -1.33 1.92 5.84; H12 -1.54 1.55 6.85; H13 -2.25 2.32 5.40; H14 -0.61 2.75 5.90; O15 -0.48 1.24 3.77; C16 -1.65 3.67 1.98; H17 -1.07 4.27 1.24; H18 -1.08 3.71 2.92; H19 -2.63 4.13 2.09; C20 -1.74 2.23 1.57; O21 -0.59 1.67 1.23; C22 -2.91 1.47 1.87; H23 -3.67 2.01 2.45; C24 -2.95 0.00 2.07; C25 -4.12 -0.51 2.90; H26 -4.25 -1.59 2.77; H27 -5.06 0.00 2.64; H28 -3.89 -0.32 3.97; O29 -1.85 -0.74 2.25; C30 4.24 0.97 2.78; H31 4.20 0.86 3.88; H32 4.14 2.03 2.53; H33 5.21 0.61 2.41; C34 3.12 0.18 2.15; O35 1.93 0.81 2.12; C36 3.25 -1.27 2.12; H37 4.13 -1.64 2.66; C38 2.30 -2.29 1.77; C39 2.47 -3.64 2.43; H40 1.81 -4.39 1.96; H41 2.19 -3.56 3.50; H42 3.52 -3.99 2.39; O43 1.09 -2.10 1.20; Rh(s) 0.92 -0.89 -0.58; Rh(s) 0.41 1.79 -0.69; Rh(s) -4.06 2.20 0.07; Rh(s) -3.62 -0.45 0.07; Rh(s) 2.80 0.89 0.11; Rh(s) 3.50 -1.77 0.03"}}, "notes": ["Rh(acac)3* is taken as it lands from the gas, with no full bond from its Rh to the slab. A form with one may be much lower, and may be the one in which it lands on another face.", "Whatever has over nine atoms other than H is in a wider cell than the rest. Each energy is taken against its own cell's clean slab."], "run_times": ["a search for a fragment's poses with the learned potential PET-MAD (163 atoms): 2,488 s on 16 vCPUs (AMD EPYC).", "a search for a step's saddles with the learned potential PET-MAD, 2 runs (163 atoms): 5,468 to 6,701 s each on 16 vCPUs (Intel Xeon).", "rev-vdW-DF2 search for a saddle and its ends in our DFT code, with the learned potential PET-MAD choosing the steps, 2 runs (163 atoms): 3,901 to 6,670 s each on 16 vCPUs (AMD EPYC).", "rev-vdW-DF2 relaxation of a slab in our DFT code (120 atoms): 124 s on 16 vCPUs (AMD EPYC).", "rev-vdW-DF2 single point on a slab in our DFT code, with a search for lower electronic states, 3 runs (120 to 163 atoms): 100 to 1,097 s each on 16 vCPUs (AMD EPYC, Intel Xeon).", "r²SCAN+rVV10 single point on a slab in our DFT code, with a search for lower electronic states, 2 runs (120 to 163 atoms): 256 to 585 s each on 16 vCPUs (AMD EPYC).", "optB88-vdW single point on a slab in our DFT code, with a search for lower electronic states, 2 runs (120 to 163 atoms): 78 to 121 s each on 16 vCPUs (AMD EPYC).", "RPBE single point on a slab in our DFT code, with a search for lower electronic states, 2 runs (120 to 163 atoms): 68 to 111 s each on 16 vCPUs (AMD EPYC).", "searches for saddles and their ends with a learned potential, and not DFT (163 atoms): 55 s on one shared H100.", "a run of our DFT code that needed more memory, 8 runs (163 atoms): 701 to 1,550 s each on 16 vCPUs (AMD EPYC, Intel Xeon).", "rev-vdW-DF2 force constants of an adsorbate by finite differences in our DFT code, 8 runs (163 atoms): 1,517 to 3,151 s each on 32 vCPUs (AMD EPYC, Intel Xeon)."]}